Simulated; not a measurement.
{"formula": "Ag2CuPdCl6", "space_group": "P1", "property": "electric field gradients and quadrupole couplings", "method": {"name": "r²SCAN+U+rVV10 (U = 3 eV on Cu)", "program": "dft", "known_error": "In our tests on 74 crystals, none a known magnet or with a U, 83 quadrupole couplings lay typically 10% from the measured ones, but small ones can be far off, and in four salts with nearly degenerate d orbitals Fe's Mössbauer splittings were mostly 1.6 to 3 times too large."}, "notes": ["The gradients are for atoms at rest. Vzz is the tensor's principal value of largest size. A coupling is the size of eQVzz/h, for the isotope's tabulated quadrupole moment Q (Stone, IAEA, INDC(NDS)-0833, 2021). A site's number counts its element's sites in the structure's order.", "The gradients are those of the magnetic state, whose order, uneven filling of the orbitals or slight distortion can give a site a gradient or an asymmetry that the structure's symmetry forbids. Where it makes a site's atoms differ, the largest is given. An NQR line leaves out the hyperfine field of that order, which would split it.", "The remaining notes are on the crystal's structure and ground state.", "In our tests on five chlorides and bromides, the gap in r²SCAN with a U was up to 1.5 eV too narrow.", "r²SCAN+U+rVV10 can choose the wrong magnetic order, or give one to a crystal that really has none.", "Where Cu is beyond divalent, the gap and the moments can be false: r²SCAN with a U gave both to LaCuO₃, whose films are paramagnetic metals (Wang et al., arXiv:2504.07369, 2025)."], "caution": "Some of these results are doubtful; see the notes after them.", "values": {"sites": {"Ag1": {"Vzz_1e21_V_per_m2": -6.46, "asymmetry": 0.84}, "Ag2": {"Vzz_1e21_V_per_m2": 4.56, "asymmetry": 0.56}, "Cu": {"Vzz_1e21_V_per_m2": -8.21, "asymmetry": 0.19, "Vzz_axis": "at 89° to its shortest bond (to Cl)", "isotope": "63Cu", "quadrupole_coupling_size_MHz": 43.7, "highest_NQR_line_MHz": 22.0}, "Pd": {"Vzz_1e21_V_per_m2": null}, "Cl1": {"Vzz_1e21_V_per_m2": 17.1, "asymmetry": 0.6, "isotope": "35Cl", "quadrupole_coupling_size_MHz": 33.7, "highest_NQR_line_MHz": 17.8}, "Cl2": {"Vzz_1e21_V_per_m2": -13.4, "asymmetry": 0.73, "isotope": "35Cl", "quadrupole_coupling_size_MHz": 26.4, "highest_NQR_line_MHz": 14.3}, "Cl3": {"Vzz_1e21_V_per_m2": 13.2, "asymmetry": 0.7, "isotope": "35Cl", "quadrupole_coupling_size_MHz": 26.1, "highest_NQR_line_MHz": 14.1}, "Cl4": {"Vzz_1e21_V_per_m2": 14.2, "asymmetry": 0.03, "isotope": "35Cl", "quadrupole_coupling_size_MHz": 28.1, "highest_NQR_line_MHz": 14.0}, "Cl5": {"Vzz_1e21_V_per_m2": 14.0, "asymmetry": 0.71, "isotope": "35Cl", "quadrupole_coupling_size_MHz": 27.7, "highest_NQR_line_MHz": 15.0}, "Cl6": {"Vzz_1e21_V_per_m2": -18.2, "asymmetry": 0.87, "isotope": "35Cl", "quadrupole_coupling_size_MHz": 36.0, "highest_NQR_line_MHz": 20.1}}}, "structure": {"cell": {"a": 6.271, "b": 6.413, "c": 6.87, "alpha": 84.75, "beta": 68.36, "gamma": 61.1}, "sites": [["Ag", "1a", 0, 0, 0], ["Ag", "1a", 0.4232, 0.4123, 0.5058], ["Cu", "1a", 0.7971, 0.7305, 0.5386], ["Pd", "1a", 0.2977, 0.2211, 0.0508], ["Cl", "1a", 0.043, 0.389, 0.8472], ["Cl", "1a", 0.1489, 0.755, 0.3207], ["Cl", "1a", 0.4478, 0.6934, 0.7444], ["Cl", "1a", 0.5479, 0.0517, 0.2586], ["Cl", "1a", 0.6877, 0.0545, 0.7559], ["Cl", "1a", 0.9175, 0.3832, 0.3462]], "relaxed_in": "r²SCAN+U+rVV10 (U = 3 eV on Cu)", "starting_structure": "a calculated one from the Alexandria database"}, "ground_state": {"method": "r²SCAN+U+rVV10", "program": "dft", "energy_above_hull_meV_per_atom": 47, "magnetic_order": "antiferromagnetic", "kind_of_order_is_decided_in_this_method": false}, "notes_on_the_results": {"notes": ["In 10²¹ V/m², Vzz comes out as −18.2 (asymmetry 0.17) at Pd. That isn't given as a value, since it's what is left of large parts that cancel, on which our codes have disagreed.", "By Löwdin's projections, Cu's d orbitals hold 9.48 electrons, and dxy + dx²−y² − (dxz + dyz)/2 − dz² is −0.45, with z along the axis of Vzz. These counts move charge from anions to cations, so they compare only between sites with like neighbours, and to about 0.03 electron. A positive imbalance makes Vzz more positive, but uneven p orbitals, which aren't counted, often outweigh it.", "Where the asymmetry is near 1, Vzz's sign and axis say little.", "The remaining notes are on the crystal's structure and ground state.", "The crystal's relaxation moved far from the starting structure.", "The magnetic order is undecided, since the lowest states are too close to rank with confidence.", "The gap depends on the order: in r²SCAN+U+rVV10 and on the same k-points, another state, with a net moment of 1.0 μB per formula unit, has a gap that is 0.07 eV narrower.", "The electrons with a U may settle in several states, and this is the lowest that a search found in this cell."]}, "run_times": {"this_property": ["r²SCAN+U+rVV10 single point with electric field gradients (20 atoms, 90 k-points, spin-polarised): 94 s on 16 vCPUs (Intel Xeon).", "r²SCAN+U+rVV10 single point (20 atoms, 90 k-points, spin-polarised): 1.9 min on 16 vCPUs (Intel Xeon).", "Together these used 56 vCPU-minutes."]}}